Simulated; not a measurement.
{"formula": "Co2Rh9Ir", "space_group": "P4/mmm", "property": "altermagnetism and spin splitting", "method": {"name": "r²SCAN", "program": "dft", "known_error": "Its classing of a given order agreed with a second analysis for all 137 antiferromagnets in our tests, so it is as sure as the calculated order and structure."}, "notes": ["The values leave out spin–orbit coupling.", "The remaining notes are on the crystal's structure and ground state.", "r²SCAN puts the magnetic metals Cr, Fe and Co too low in energy beside many of their compounds, so one that has been made can seem unstable, most of all where that element is among its competing phases.", "r²SCAN can give a metal moments that are too large, or that the real one lacks, and can choose the wrong order."], "values": {"is_altermagnet": false, "largest_spin_moment_within_a_sphere_μB": 2.23}, "structure": {"cell": {"a": 3.79, "c": 11.238}, "sites": [["Co", "2g", 0, 0, 0.3379], ["Rh", "1c", 0.5, 0.5, 0], ["Rh", "2e", 0, 0.5, 0.5], ["Rh", "2h", 0.5, 0.5, 0.3339], ["Rh", "4i", 0, 0.5, 0.1697], ["Ir", "1a", 0, 0, 0]], "relaxed_in": "r²SCAN", "starting_structure": "a calculated one from the Alexandria database"}, "ground_state": {"method": "r²SCAN", "program": "dft", "energy_above_hull_meV_per_atom": 32, "magnetic_order": "antiferromagnetic"}, "notes_on_the_results": {"notes": ["In the calculated order, spins are parallel out to 6.48 Å, and opposed in 1/5 of the Co–Co pairs at 7.58 Å and in none at 8.41 Å. The real crystal's pattern can be another.", "It isn't an altermagnet, since a translation takes one spin's atoms to the other's, which makes the two spins' bands the same at every k-point. None of the orders that were searched is one."]}}